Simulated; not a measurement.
{"formula": "LaLu3S6", "space_group": "P2_1/m", "property": "orbital make-up of the electronic states", "method": {"name": "r²SCAN, with Löwdin's projections of the states", "program": "our DFT code", "known_error": "In our tests on 61 crystals, our DFT code and VASP agreed within 0.05 eV on a centre and 1 point on a share nine times in ten, but another choice of orbitals often changes a share by 10 to 60% of itself, and typically moves a centre by 0.1 eV, or by 0.3 for an early metal's d and 0.7 for a metal's p."}, "notes": ["Our DFT code projects the states on free atoms' orbitals, made orthogonal by Löwdin's method, and our own script averages over energy, so counts and shares are approximate.", "A shell's centre is the mean energy of the middle 80% of its filled states, over all its element's atoms, and its marks are the means around their 10% and 90% points. Its count includes its share of the bonds, so a formally empty shell has one too.", "The shares of the highest filled and the lowest empty state are means over any states that are degenerate with them. Those within 0.3 eV can differ, since a flatter band nearby can outweigh that state.", "The rest of the states lies in shells that aren't named, such as most elements' outer s, or in no orbital, as between the atoms. Most metals' empty p shells aren't projected on, so their neighbours' counts and shares take in part of that weight.", "The d shells of La and Lu are wide enough to take in part of the neighbours' states, so their weight in the filled states can be too high.", "The f shell of La is empty in the free atom, so its count is mixed in from other states, and its weight in the filled states depends much on the projection.", "r²SCAN puts the empty f levels of La too low, so their share of the lowest empty states can be too high.", "r²SCAN puts Lu's filled 4f levels too high, so their centre is too shallow.", "These states are calculated without spin–orbit coupling, which would split Lu 4f.", "The remaining notes are on the crystal's structure and ground state.", "The gap in r²SCAN is typically 20 to 30% too narrow, by our tests."], "values": {"filled_shells": {"La 5d": {"electrons_per_atom": 1.7, "centre_eV": null, "lower_mark_eV": null, "upper_mark_eV": -1.2}, "La 4f": {"electrons_per_atom": 0.2, "centre_eV": -1.77, "lower_mark_eV": -4.2, "upper_mark_eV": -0.7}, "Lu 5d": {"electrons_per_atom": 1.8, "centre_eV": null, "lower_mark_eV": null, "upper_mark_eV": -1.3}, "Lu 4f": {"electrons_per_atom": 14.0, "centre_eV": -4.17, "lower_mark_eV": -4.3, "upper_mark_eV": -4.1}, "S 3p": {"electrons_per_atom": 4.7, "centre_eV": -2.33, "lower_mark_eV": -4.0, "upper_mark_eV": -0.9}}, "shares_within_0.3_eV_of_the_valence_band_top_percent": {"S 3p": 91, "Lu 5d": 3, "Lu 4f": 1, "La 4f": 1, "La 5d": 1, "the rest": 3}, "shares_within_0.3_eV_of_the_conduction_band_bottom_percent": {"La 5d": 42, "Lu 5d": 37, "S 3p": 11, "La 4f": 4, "the rest": 6}, "shares_of_the_highest_filled_state_percent": {"S 3p": 95, "Lu 4f": 1, "Lu 5d": 1, "the rest": 3}, "shares_of_the_lowest_empty_state_percent": {"La 5d": 41, "Lu 5d": 38, "S 3p": 11, "La 4f": 2, "the rest": 7}}, "structure": {"cell": {"a": 10.967, "b": 3.946, "c": 11.205, "beta": 109.06}, "sites": [["La", "2e", 0.0523, 0.25, 0.1974], ["Lu", "2e", 0.1614, 0.25, 0.589], ["Lu", "2e", 0.4468, 0.25, 0.3343], ["Lu", "2e", 0.6783, 0.25, 0.0002], ["S", "2e", 0.1234, 0.25, 0.9639], ["S", "2e", 0.3915, 0.25, 0.5555], ["S", "2e", 0.4778, 0.25, 0.1114], ["S", "2e", 0.7267, 0.25, 0.7684], ["S", "2e", 0.7994, 0.25, 0.2513], ["S", "2e", 0.9183, 0.25, 0.5893]], "relaxed_in": "r²SCAN", "starting_structure": "a calculated one from the Materials Project"}, "ground_state": {"method": "r²SCAN", "program": "our DFT code", "energy_above_hull_meV_per_atom": 0, "magnetic_order": "none"}, "notes_on_the_results": {"notes": ["Part of La 5d lies far down, among the s bands, which pull its lower mark down to −11.9 eV, and can pull its centre too, which comes out at −3.68 eV, so neither is given as a value.", "Part of Lu 5d lies far down, among the s bands, which pull its lower mark down to −12.1 eV, and can pull its centre too, which comes out at −4.10 eV, so neither is given as a value.", "Energies are from the valence-band top, and states are counted down to −12 eV, or −17 for La 5d, Lu 5d and S 3p. A shell may have gaps between its marks, so its centre is a mean and needn't be a level. Weight in a distant band can pull a mark far out, and the centre too."]}, "run_times": {"this_property": ["Our DFT code, r²SCAN single point with density of states (20 atoms, 63 k-points, 504-point k-mesh for the density of states): 84 s on 16 vCPUs (AMD EPYC)."]}}